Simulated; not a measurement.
{"formula": "C13H13F3N2O2", "space_group": "P-1", "property": "Bader charges", "method": {"name": "r²SCAN+rVV10, with Bader's analysis of the density", "program": "our DFT code", "known_error": "In our tests on over 100 crystals, our DFT code's and VASP's mean charges of an element differed by 0.01 e in the median, and by about 0.3 e at most, in perchlorates, where our DFT code's match a calculation with all the electrons."}, "notes": ["Sites are numbered by element in the order of the structure's list, and are given only where an element's atoms differ by 0.05 e or more.", "A Bader charge is not an oxidation state: in a salt it's usually smaller, and in an alloy it also counts how the atoms share the space.", "Our own script averages the atoms' charges, and gives any maximum of the density on a bond between two like atoms of a non-metal or metalloid to those atoms.", "The remaining notes are on the crystal's structure and ground state.", "In a crystal of molecules, the gap in r²SCAN+rVV10 was typically 35 to 45% narrower than by G₀W₀ in our tests."], "caution": "The crystal's structure or ground state is in some doubt; see the notes after the results.", "values": {"mean_charges_e": {"C": 0.36, "H": 0.11, "O": -1.2, "N": -0.84, "F": -0.68}, "charges_of_unlike_sites_e": {"C1": 0.46, "C2": 0.01, "C3": 1.59, "C4": 0.0, "C5": 0.03, "C6": 0.44, "C7": 0.0, "C8": 0.0, "C9": 0.38, "C10": 0.0, "C11": 0.01, "C12": 1.8, "C13": -0.01, "H1": 0.06, "H2": 0.02, "H3": 0.04, "H4": 0.04, "H5": 0.03, "H6": 0.02, "H7": 0.06, "H8": 0.06, "H9": 0.46, "H10": 0.08, "H11": 0.41, "H12": 0.07, "H13": 0.06, "O1": -1.15, "O2": -1.25, "N1": -0.97, "N2": -0.71}, "mean_basin_volumes_Å3": {"C": 8.7, "H": 6.3, "O": 16.0, "N": 12.6, "F": 15.2}}, "structure": {"cell": {"a": 7.206, "b": 7.877, "c": 10.763, "alpha": 93.95, "beta": 85.55, "gamma": 93.99}, "sites": [["C", "2i", -0.0054, 0.1997, 0.3229], ["C", "2i", 0.0571, 0.7245, 0.5481], ["C", "2i", 0.1155, 0.2966, 0.1281], ["C", "2i", 0.1679, 0.699, 0.223], ["C", "2i", 0.1978, 0.4378, 0.06], ["C", "2i", 0.2166, 0.6099, 0.1007], ["C", "2i", 0.2694, 0.4237, 0.9321], ["C", "2i", 0.2959, 0.288, 0.8439], ["C", "2i", 0.3258, 0.5911, 0.8981], ["C", "2i", 0.3773, 0.3229, 0.7263], ["C", "2i", 0.4063, 0.6267, 0.7805], ["C", "2i", 0.4022, 0.1766, 0.6322], ["C", "2i", 0.4314, 0.4897, 0.6944], ["H", "2i", 0.017, 0.7067, 0.2385], ["H", "2i", 0.0641, 0.34, 0.4934], ["H", "2i", 0.097, 0.1035, 0.323], ["H", "2i", 0.1262, 0.8594, 0.7224], ["H", "2i", 0.1128, 0.8251, 0.4884], ["H", "2i", 0.1633, 0.6329, 0.5509], ["H", "2i", 0.2334, 0.8278, 0.2262], ["H", "2i", 0.2116, 0.6287, 0.2979], ["H", "2i", 0.2121, 0.9354, 0.0015], ["H", "2i", 0.252, 0.1589, 0.8666], ["H", "2i", 0.4273, 0.9048, 0.94], ["H", "2i", 0.4498, 0.7552, 0.7557], ["H", "2i", 0.5032, 0.4879, 0.3974], ["O", "2i", 0.0756, 0.3374, 0.2503], ["O", "2i", 0.0833, 0.1524, 0.0809], ["N", "2i", 0.2905, 0.699, 1.002], ["N", "2i", 0.3309, 0.875, 1.0104], ["F", "2i", 0.2386, 0.1131, 0.5877], ["F", "2i", 0.5257, 0.9569, 0.3194], ["F", "2i", 0.5154, 0.2176, 0.5319]], "relaxed_in": "r²SCAN+rVV10", "starting_structure": "a measured one from the Crystallography Open Database"}, "ground_state": {"method": "r²SCAN+rVV10", "program": "our DFT code", "energy_above_hull_meV_per_atom": 278, "magnetic_order": "none"}, "notes_on_the_results": {"notes": ["The remaining notes are on the crystal's structure and ground state.", "The crystal's relaxation moved far from the starting structure.", "Its volume ends 6% smaller and its cell's a ends 9% shorter than in the measured structure from which it began. The calculation leaves out thermal and zero-point expansion."]}, "run_times": {"this_property": ["Our DFT code, r²SCAN+rVV10 single point with Bader charges (66 atoms, 72 k-points): 58 s on 16 vCPUs (Intel Xeon)."]}}